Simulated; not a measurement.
{"formula": "CsB3O5", "space_group": "P2_12_12_1", "property": "an insulator's quasiparticle gap, as photoemission measures it", "method": {"name": "G₀W₀, starting from the crystal as relaxed in r²SCAN", "program": "dft", "settings": {"start": "r²SCAN"}, "as_run": ["G₀W₀ from r²SCAN, by the DFT code, on the structure that r²SCAN relaxed in the DFT code, with the screening's full dependence on frequency and without spin–orbit coupling or phonons."], "by_quantity": ["band gap, least direct gap: G₀W₀ from r²SCAN"], "in_general": "One step of many-body perturbation theory corrects a starting functional's band edges for screened exchange and correlation. Excitons, phonons and spin–orbit coupling, which usually lower absorption edges, are left out. Started from r²SCAN it averaged 0.1 eV above 24 simple solids' measured gaps, and started from HSE06 0.3, scattering by 0.2. From r²SCAN, shallow filled d levels left gaps too narrow, by 1.4 eV in CuCl and 0.5 in ZnO, probably partly because our basis is incomplete. The DFT code calculates the quasiparticle levels. Our own scripts extrapolate them in plane waves and k-points, interpolate the corrections onto the crystal's denser bands, and for heavy atoms may estimate spin–orbit coupling from its effect in r²SCAN.", "caveats": ["Leaving out phonons usually makes such a gap too wide, but G₀W₀ itself can fall short here, and the two errors then partly cancel: against measured gaps with the phonons' narrowing removed, G₀W₀ from r²SCAN was 0.3 eV too narrow in MgO and 0.9 in LiF."]}, "notes": ["G₀W₀ from r²SCAN, by the DFT code, on the structure that r²SCAN relaxed in the DFT code, with the screening's full dependence on frequency and without spin–orbit coupling or phonons."], "structure": {"cell": {"a": 6.047, "b": 8.48, "c": 9.599}, "sites": [["Cs", "4a", 0.0072, 0.2359, 0.1326], ["B", "4a", 0.0306, 0.9255, 0.8038], ["B", "4a", 0.071, 0.1472, 0.6445], ["B", "4a", 0.2364, 0.6275, 0.033], ["O", "4a", 0.0447, 0.7697, 0.7745], ["O", "4a", 0.0891, 0.5619, 0.944], ["O", "4a", 0.1277, 0.4804, 0.6026], ["O", "4a", 0.1682, 0.03, 0.7387], ["O", "4a", 0.2502, 0.2159, 0.5608]], "relaxed_in": "r²SCAN", "starting_structure": "a measured one from the Crystallography Open Database"}, "values": {"band_gap_by_G₀W₀_from_r²SCAN_in_eV": 8.85, "least_direct_gap_by_G₀W₀_from_r²SCAN_in_eV": 8.89, "excess_of_the_least_direct_gap_over_the_band_gap_by_G₀W₀_from_r²SCAN_in_eV": 0.03}, "notes_on_the_results": {"notes": ["Band gap by G₀W₀: 8.85 eV, indirect, from the zone-boundary point k = (0, 0.5, 0) to Γ. The least direct gap is 8.89 eV, at Γ. Other k-points, in another valley or along a flat band, lie so near an edge in energy that whether the gap is direct is too close to tell. Taken at face value, the valence band is 0.03 eV lower at the zone-boundary point k = (0, 0.5, 0.5) than at the zone-boundary point k = (0, 0.5, 0). Here k is in the reciprocal axes of the conventional cell.", "In r²SCAN, G₀W₀'s two edge states lie 6.15 eV apart. With bare exact exchange in place of r²SCAN's exchange and correlation they would lie 15.3 eV apart, so screening takes back 6.5 eV. The quasiparticles' weights Z are 0.81 at the top and 0.88 at the bottom.", "Convergence: 16 k-points, with the screening and the empty bands cut off at 100 eV, give an unconverged 8.11 eV. Extrapolating the mesh, from 8 and 16 points, changes that by 0.00 eV. Extrapolating the basis, by runs with harder PAW files and cutoffs of up to 260 eV on a coarser mesh, and by a remainder that is fitted to higher cutoffs in small cells, changes it by +0.75 eV. The numerical error is about ±0.12 eV, mostly from the basis.", "Leaving out phonons usually makes such a gap too wide, but G₀W₀ itself can fall short here, and the two errors then partly cancel: against measured gaps with the phonons' narrowing removed, G₀W₀ from r²SCAN was 0.3 eV too narrow in MgO and 0.9 in LiF. Spin–orbit coupling changes r²SCAN's gap by under 0.02 eV."], "on_the_method": {"caveats": ["The numerical error is about ±0.12 eV, mostly from the basis."], "uncertainty_of_the_calculation": {"band gap": "0.12 eV"}}}, "run_times": {"this_calculation": ["G₀W₀@r²SCAN quasiparticle energies with their ground state, 3 runs (36 atoms): from 75 s (16 k-points, 1,214 bands, 100 eV screening cutoff) to 90 s (8 k-points, 1,214 bands, 100 eV screening cutoff) on 16 vCPUs, summing to 4.2 min.", "G₀W₀@r²SCAN quasiparticle energies with their ground state, 2 runs (36 atoms, 2 k-points): 36 s (1,214 bands, 100 eV screening cutoff) and 2.1 min (1,299 bands, 105 eV screening cutoff) on 4 vCPUs (AMD EPYC).", "G₀W₀@r²SCAN quasiparticle energies with their ground state (36 atoms, 2 k-points, 4,782 bands, 260 eV screening cutoff): 2.4 min on 60 vCPUs (AMD EPYC).", "r²SCAN single point with band energies (36 atoms, 24 k-points, bands at 2 k-points): 13 s on 4 vCPUs (AMD EPYC).", "r²SCAN+SOC single point with band energies (36 atoms, 24 k-points, with a search for the band edges over many further k-points): 32 s on 16 vCPUs (AMD EPYC).", "Together these used 3.9 vCPU-hours."]}}